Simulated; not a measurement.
{"formula": "K4BeP2", "space_group": "R-3m", "property": "doping limits", "method": {"name": "r²SCAN+rVV10 supercells of the charged native defects, at one k-point, corrected for their size, and set against HSE06's band edges", "program": "VASP 6.6.1, with our DFT code for the band edges and the permittivity, and pydefect 0.10.1 for the correction", "known_error": "Where two crystals' limits differed by 0.75 eV or more, the one with the lower value had reached the higher measured carrier density in 26 of 26 p-type pairs, mostly against three oxides, and 36 of 47 n-type ones, and in wide gaps the limits can be too hopeful by 0.7 eV or more."}, "notes": ["The limits are from vacancies of K, Be and P; interstitial K, Be and P; the antisites P on K, P on Be, K on P, Be on P and Be on K. Net charges are in brackets, with any spin. With its electrons paired, each is taken at its usual charges, or, if it has none, at growing charges of both signs, up to one that is too great for it, and beyond 4 only as far as its ions' full charges lead. Unpaired electrons are tried where one of those states has a level for them. A listed state needn't be the defect's stable one anywhere in the gap, and at a high charge may include carriers that the host traps beside it. The supercell has 56 atoms, and its images lie 11.1 Å apart. There, at one mean-value k-point, away from Γ, VASP relaxed 98 defect structures with PBEsol, and then, with r²SCAN+rVV10, each defect's best at each charge that it held. A relaxation stops, often at its first step in the second functional, once it is predicted to gain under 4 meV more in the first or 8 meV in the second, and that gain is counted. One that runs out of steps may have up to 50 meV left. The size correction (after Kumagai and Oba) uses a static permittivity of 6.4 to 10.0 by axis.", "A limit is the Fermi level at which the first of these native defects costs nothing, and says nothing of whether a dopant dissolves or is shallow.", "The remaining notes are on the crystal's structure and ground state.", "The gap in r²SCAN+rVV10 is typically 20 to 30% too narrow, by our tests."], "values": {"host_band_gap_eV": 1.89, "p_type_limit_above_valence_band_eV": 0.91, "n_type_limit_below_conduction_band_eV": -0.65, "growth_for_these_limits": "the best for each doping"}, "structure": {"cell": {"a": 5.529, "c": 25.056}, "sites": [["K", "6c", 0, 0, 0.2085], ["K", "6c", 0, 0, 0.3761], ["Be", "3a", 0, 0, 0], ["P", "6c", 0, 0, 0.0791]], "relaxed_in": "r²SCAN+rVV10", "starting_structure": "a measured one from the Crystallography Open Database"}, "ground_state": {"method": "r²SCAN+rVV10", "program": "our DFT code", "energy_above_hull_meV_per_atom": 0, "magnetic_order": "none"}, "notes_on_the_results": {"notes": ["Aligned by the mean electrostatic potential, HSE06's valence-band top lies 0.25 eV below r²SCAN+rVV10's, and its conduction-band bottom 0.12 eV above r²SCAN+rVV10's, whose gap is 1.51 eV with the supercell's settings. The chemical potentials are bounded by the crystal's competing phases, calculated in our DFT code with r²SCAN+rVV10 at 0 K. Any lower form of its own formula is ignored.", "p-type limit: 0.91 eV, counted from the valence-band top into the gap. With the Fermi level there, interstitial K (+) costs nothing. This is in the growth that favours p-type doping most, with chemical potentials, counted from the elements at 0 K, of −0.34 eV for K, −0.63 eV for Be and −0.80 eV for P, in equilibrium with solid KBeP from OQMD and solid K₅P₄ (structure by analogy). The limit depends on how stable solid KBeP and solid K₅P₄ really are, for which only a predicted structure was used.", "In that growth, with the Fermi level at the valence-band top, the formation energies, in the order in which the donors would pin it, are −0.91 eV for interstitial K (+), −0.14 eV for P on Be (+), 0.61 eV for K on P (2+), 0.63 eV for interstitial Be (2+), 1.72 eV for P on K (2+), 2.78 eV for interstitial P (3+), 0.99 eV for interstitial P (+, spin 1), 1.03 eV for Be on K (+), 1.13 eV for the P vacancy (+), 1.77 eV for interstitial Be (+, spin 1/2), 4.22 eV for Be on P (2+, spin 1/2), 2.15 eV for K on P (+, spin 1/2), 2.16 eV for P on K (+, spin 1/2) and 3.81 eV for Be on P (+, spin 1). Where a defect costs more at a greater charge, by these energies it never takes that charge with the Fermi level in the gap. For a lower form of K on P (2+) there is only a rough estimate from PBEsol, by which it would pin the Fermi level later. Interstitial K (+) has 8 K at 3.50 to 3.56 Å and 6 P at 3.69 to 3.79 Å.", "n-type limit: −0.65 eV, counted from the conduction-band bottom into the gap, and so inside the band. Only with the Fermi level there would the K vacancy (−) cost nothing. This is in the growth that favours n-type doping most, with chemical potentials, counted from the elements at 0 K, of 0.00 eV for K, −0.72 eV for Be and −1.44 eV for P, in equilibrium with elemental K and solid K₃P from the Materials Project.", "In that growth, with the Fermi level at the conduction-band bottom, the formation energies, in the order in which the acceptors would pin it, are 0.65 eV for the K vacancy (−), 1.47 eV for the Be vacancy (2−), 1.10 eV for the Be vacancy (−, spin 1/2), 3.51 eV for interstitial P (3−), 2.36 eV for P on K (2−), 2.59 eV for interstitial P (2−, spin 1/2), 5.91 eV for P on K (4−), 1.50 eV for interstitial P (−), 5.46 eV for the P vacancy (3−), 3.67 eV for the P vacancy (2−, spin 3/2), 6.12 eV for K on P (3−, spin 1/2), 6.44 eV for Be on P (3−), 8.85 eV for K on P (4−), 2.26 eV for P on K (−, spin 1/2), 4.85 eV for K on P (2−, spin 1), 4.93 eV for Be on P (2−, spin 1/2), 2.70 eV for the P vacancy (−, spin 1), 4.07 eV for Be on P (−, spin 1) and 4.07 eV for K on P (−, spin 1/2). Where a defect costs more at a greater charge, by these energies it never takes that charge with the Fermi level in the gap. Around the K vacancy (−), its 4 nearest P (at first 3.24 to 3.39 Å away) move about 0.15 Å outwards, and its 6 nearest K (at first 3.81 Å away) move about 0.3 Å inwards.", "The P vacancy (3+), the P vacancy (2+), interstitial P (2+), P on K (4+), P on K (3+), P on Be (3+), P on Be (2+), K on P (4+), K on P (3+) and Be on P (3+) are left out, since each doesn't hold that charge here, and takes electrons from the valence band or from distant atoms. P on K (3−) is left out, since it doesn't hold that charge here, and gives electrons to the conduction band or to distant atoms. Whether a defect holds a charge was tested only in PBEsol or r²SCAN, so a state that is left out might be held with the Fermi level between r²SCAN's band edge and HSE06's. The n-type limit lies beyond r²SCAN's own band edge, so such a state could pin the Fermi level sooner. A hole or an electron in a wide orbital that is made of a band's own states is taken to move with that band's edge from r²SCAN to HSE06. The formation energies above include that change, which is 0.51 eV for interstitial P (3+), 0.25 eV for Be on P (2+, spin 1/2), 0.48 eV for the P vacancy (3−), 0.24 eV for the P vacancy (2−, spin 3/2), 0.12 eV for K on P (2−, spin 1), 0.72 eV for K on P (4−) and 0.24 eV for K on P (3−, spin 1/2)."]}, "run_times": {"this_property": ["Our DFT code, r²SCAN single point, 2 runs (7 atoms): 3 s (49 k-points) and 6 s (196 k-points) on 4 vCPUs (AMD EPYC).", "Our DFT code, r²SCAN single point with band energies, 2 runs (7 atoms, 49 k-points): 3 s (bands at 9 k-points) and 7 s (bands at 36 k-points) on 4 vCPUs (AMD EPYC).", "Our DFT code, HSE06 single point with band energies (7 atoms, 49 k-points, bands at 1 k-point): 20 s on 16 vCPUs (Intel Xeon).", "Our DFT code, r²SCAN single point with band energies (7 atoms, 108 k-points, bands at 4 k-points): 5 s on 4 vCPUs (Intel Xeon).", "Our DFT code, r²SCAN DFPT Γ-point phonons, permittivity and Born charges with their ground state (7 atoms, 108 k-points, further k-points of its own for the field's response): 24 s on 16 vCPUs (Intel Xeon).", "pydefect, finite-size charge corrections, 141 runs: 2 to 4 s each on 4 vCPUs, summing to 5.5 min.", "Its runs, timed or not, include those on the perfect crystal, and any on an element, but not those behind its hull of competing phases."]}}